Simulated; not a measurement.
{"formula": "CeO", "space_group": "Fm-3m", "property": "Bader charges", "method": {"name": "r²SCAN+U (U = 1 eV on Ce), with Bader's analysis of the density", "program": "our DFT code", "known_error": "In our tests on over 100 crystals, our DFT code's and VASP's mean charges of an element differed by 0.01 e in the median, and by about 0.3 e at most, in perchlorates, where our DFT code's match a calculation with all the electrons."}, "notes": ["A Bader charge is not an oxidation state: in a salt it's usually smaller, and in an alloy it also counts how the atoms share the space.", "Our own script averages the atoms' charges, and gives any maximum of the density on a bond between two like atoms of a non-metal or metalloid to those atoms.", "Electrons between the atoms, as in an electride, count as an atom's unless the density has a maximum there.", "The remaining notes are on the crystal's structure and ground state.", "r²SCAN+U can choose the wrong magnetic order, or give one to a crystal that really has none."], "caution": "The crystal's structure or ground state is in some doubt; see the notes after the results.", "structure": {"cell": {"a": 5.064}, "sites": [["Ce", "4a", 0, 0, 0], ["O", "4b", 0.5, 0.5, 0.5]], "relaxed_in": "r²SCAN+U (U = 1 eV on Ce)", "starting_structure": "a calculated one from the Materials Project"}, "values": {"mean_charges_e": {"Ce": 1.47, "O": -1.47}, "mean_basin_volumes_Å3": {"Ce": 20.0, "O": 12.5}}, "ground_state": {"method": "r²SCAN+U", "program": "our DFT code", "energy_above_hull_meV_per_atom": 0, "magnetic_order": "antiferromagnetic"}, "notes_on_the_results": {"notes": ["The remaining notes are on the crystal's structure and ground state.", "The lowest calculated mixture of competing phases rests on the fitted energy of Ce, with which that metal's compounds are usually off by 0.1 eV for each of its atoms, and seldom by over 0.3. Alloys and other metal-rich compounds of Ce are left out in r²SCAN+U, and one of them might lower the mixture.", "The crystal comes out as a metal with its U, which suits insulators: a U favours moments, and an order of charges or orbitals that would open a gap can be missed."]}, "run_times": {"this_property": ["Our DFT code, r²SCAN+U single point with Bader charges (8 atoms, 2,048 k-points, spin-polarised): 30 s on 16 vCPUs (AMD EPYC)."]}}